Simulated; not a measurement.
{"formula": "BaTaF7", "space_group": "P2_1/m", "property": "refractive index and optical absorption", "method": {"name": "r²SCAN by independent particles, moved to HSE06's gap, without excitons, local fields, phonons or spin–orbit coupling", "program": "dft", "known_error": "In our tests on 54 crystals with direct gaps over 1.2 eV, it missed the refractive index measured below the gap by 3% on average, while Abbe numbers were about a quarter too high, and absorption near the edge was often only half the measured."}, "notes": ["The onsets share the error of HSE06's gap. We have no test on such crystals, and in our tests on other compounds of early transition metals HSE06 was usually wider than the measured gap, mostly an edge of absorption, by 0.4 to 1.0 eV.", "Coordinates of k are in the reciprocal axes of the conventional cell.", "The remaining notes are on the crystal's structure and ground state.", "The gap of a halide in r²SCAN is typically 25 to 35% too narrow, by our tests."], "caution": "The crystal's structure or ground state is in some doubt; see the notes after the results.", "structure": {"cell": {"a": 4.991, "b": 7.509, "c": 7.006, "beta": 94.13}, "sites": [["Ba", "2e", 0.0342, 0.25, 0.3112], ["Ta", "2e", 0.4571, 0.25, 0.7823], ["F", "2e", 0.1585, 0.25, 0.9423], ["F", "2e", 0.5811, 0.25, 0.5185], ["F", "2e", 0.6251, 0.25, 0.0443], ["F", "4f", 0.1986, 0.0798, 0.6463], ["F", "4f", 0.332, 0.5363, 0.2107]], "relaxed_in": "r²SCAN", "starting_structure": "a guess, made by putting other elements into another crystal's structure, and relaxing or resizing it with learned potentials"}, "values": {"refractive_index_at_long_wavelengths": 1.55, "electronic_permittivity": 2.41, "refractive_index_at_589_nm": 1.56, "refractive_index_at_589_nm_by_polarisation": {"at 10° from a": 1.56, "along b": 1.56, "nearly perpendicular to the ab plane": 1.57}, "birefringence_at_long_wavelengths": 0.013, "birefringence_at_589_nm": 0.014, "abbe_number": 80, "onset_of_direct_absorption_at_1_per_μm_eV": 8.09, "onset_above_band_gap_eV": 0.13, "onset_of_direct_absorption_at_10_per_μm_eV": 8.57, "direct_absorption_at_589_nm_per_μm": 0, "efficiency_of_an_ideal_solar_cell_0.5_μm_thick_by_direct_absorption_percent": 0.0}, "ground_state": {"method": "r²SCAN", "program": "dft", "energy_above_hull_meV_per_atom": 7, "magnetic_order": "none"}, "notes_on_the_results": {"notes": ["Every transition is moved up by 1.58 eV, which makes the least direct gap 8.04 eV, as in HSE06. The band gap in HSE06 is 7.96 eV, and without phonons nothing is absorbed between the two.", "The transition across r²SCAN's least direct gap, at a point near k = (0.04, 0.04, −0.35), is weak: its Kane energy 2|p|²/m is 0.03 eV, as a mean over polarisations. The first transition at that point whose mean Kane energy is 1 eV or more lies 1.48 eV higher.", "Some polarisation reaches 1 per μm at 8.04 eV, and at 8.18 eV all of them do, a spread of 0.13 eV. The first polarisation lies along b and the last at 33° from a, 90° apart.", "Up to 15 eV, the mean ε₂, smoothed, has peaks of 3.1 at 9.5 eV, 3.2 at 11.6 eV, 4.0 at 12.3 eV and 3.9 at 12.9 eV.", "The remaining notes are on the crystal's structure and ground state.", "The crystal lies 7 meV per atom above another structure of this formula, one from the Materials Project in space group Pa-3."]}, "run_times": {"this_property": ["HSE06 single point with band energies (18 atoms, 24 k-points, bands at 6 k-points): 25 s on 16 vCPUs (AMD EPYC).", "r²SCAN single point with independent-particle optics, 2 runs (18 atoms, 72 k-points): 29 s (1 k-point for the optics, 59 empty bands) and 14 min (80 empty bands) on 4 vCPUs (AMD EPYC).", "Together these used 65 vCPU-minutes."]}}